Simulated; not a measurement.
{"formula": "Gd11Y5O24", "space_group": "C2", "property": "Mössbauer parameters", "of": {"nucleus": "155Gd"}, "method": {"name": "r²SCAN", "program": "dft", "known_error": "In our tests its isomer shifts missed 17 measured ones by 0.02 mm/s on average, of a range of 0.7."}, "notes": ["The parameters are for atoms at rest. Velocities are for the γ ray of 86.5 keV. The coupling is eQVzz, for the ground level's tabulated quadrupole moment Q of +1270 mb (Stone, IAEA, INDC(NDS)-0833, 2021). A site's number counts its element's sites in the structure's order.", "The isomer shift is against a source in SmPd₃, from the density at the nucleus by a straight line that is fitted to the measured shifts of 17 sites. Thirteen of those sites are in closely related silicides, and none is in an oxide. In our tests on three metals, Vzz was 0.4 to 1.6 times the measured one.", "Spin–orbit coupling is left out, which can move the gradients at and beside Gd. In our tests it moved some heavy elements' by next to nothing, and Bi's in Bi₂Se₃ by over half.", "The gradients are those of the magnetic state, whose order, uneven filling of the orbitals or slight distortion can give a site a gradient or an asymmetry that the structure's symmetry forbids.", "The remaining notes are on the crystal's structure and ground state.", "The gap in r²SCAN is typically 20 to 30% too narrow, by our tests.", "r²SCAN can choose the wrong magnetic order, or give one to a crystal that really has none."], "values": {"sites": {"Gd1": {"isomer_shift_mm_per_s": 0.49, "quadrupole_coupling_mm_per_s": -5.87, "Vzz_1e21_V_per_m2": -13.3, "asymmetry": 0.51, "Vzz_axis": "at 47° to its shortest bond (to O)"}, "Gd2": {"isomer_shift_mm_per_s": 0.49, "quadrupole_coupling_mm_per_s": -6.1, "Vzz_1e21_V_per_m2": -13.9, "asymmetry": 0.58, "Vzz_axis": "at 47° to its shortest bond (to O)"}, "Gd3": {"isomer_shift_mm_per_s": 0.49, "quadrupole_coupling_mm_per_s": -6.14, "Vzz_1e21_V_per_m2": -13.9, "asymmetry": 0.59, "Vzz_axis": "at 47° to its shortest bond (to O)"}, "Gd4": {"isomer_shift_mm_per_s": 0.49, "quadrupole_coupling_mm_per_s": -5.95, "Vzz_1e21_V_per_m2": -13.5, "asymmetry": 0.58, "Vzz_axis": "at 46° to its shortest bond (to O)"}, "Gd5": {"isomer_shift_mm_per_s": 0.49, "quadrupole_coupling_mm_per_s": -5.99, "Vzz_1e21_V_per_m2": -13.6, "asymmetry": 0.58, "Vzz_axis": "at 45° to its shortest bond (to O)"}, "Gd6": {"isomer_shift_mm_per_s": 0.49, "quadrupole_coupling_mm_per_s": -6.22, "Vzz_1e21_V_per_m2": -14.1, "asymmetry": 0.57, "Vzz_axis": "at 46° to its shortest bond (to O)"}, "Gd7": {"isomer_shift_mm_per_s": 0.49, "quadrupole_coupling_mm_per_s": -6.32, "Vzz_1e21_V_per_m2": -14.3, "asymmetry": 0.49, "Vzz_axis": "at 45° to its shortest bond (to O)"}}, "mean_isomer_shift_mm_per_s": 0.49}, "structure": {"cell": {"a": 15.182, "b": 10.738, "c": 10.741, "beta": 134.95}, "sites": [["Gd", "2a", 0, -0.0003, 0], ["Gd", "2a", 0, 0.5, 0], ["Gd", "2b", 0, 0.4355, 0.5], ["Gd", "4c", 0.2173, 0.9673, 0.4679], ["Gd", "4c", 0.2181, 0.4677, 0.9682], ["Gd", "4c", 0.2495, 0.217, 0.7171], ["Gd", "4c", 0.2498, 0.7182, 0.7816], ["Y", "2b", 0, 0.9346, 0.5], ["Y", "4c", 0.0005, 0.217, 0.7499], ["Y", "4c", -0.0002, 0.7181, 0.2502], ["O", "4c", 0.0962, 0.0871, 0.4871], ["O", "4c", 0.0976, 0.3463, 0.9868], ["O", "4c", 0.0978, 0.5892, 0.7084], ["O", "4c", 0.0978, 0.8463, 0.2086], ["O", "4c", 0.1279, 0.8588, 0.7786], ["O", "4c", 0.1288, 0.0783, 0.9769], ["O", "4c", 0.1287, 0.3563, 0.4761], ["O", "4c", 0.1288, 0.5782, 0.2814], ["O", "4c", 0.1375, 0.816, 0.5175], ["O", "4c", 0.1394, 0.6204, 0.0179], ["O", "4c", 0.1396, 0.1202, 0.2616], ["O", "4c", 0.1396, 0.3155, 0.7608]], "relaxed_in": "r²SCAN", "starting_structure": "a guess, made by putting other elements into another crystal's structure, and relaxing or resizing it with learned potentials"}, "ground_state": {"method": "r²SCAN", "program": "dft", "energy_above_hull_meV_per_atom": 0, "magnetic_order": "ferrimagnetic"}, "notes_on_the_results": {"notes": ["No hyperfine field is given, since in our tests at Eu and Gd its contact part was 3 to 8 times the whole measured field."]}, "run_times": {"this_property": ["r²SCAN single point with electric field gradients (40 atoms, 72 k-points, spin-polarised): 2.5 min on 16 vCPUs (AMD EPYC)."]}}